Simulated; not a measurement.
{"material": "amorphous Ge₁₈Te₈₂", "nominal_atomic_percent": {"Ge": 18.0, "Te": 82.0}, "how_its_cells_were_made": "A learned potential (a NEP) cooled 6 melts of about 100 atoms (starting temperature 1200 K) at 0.7 K/ps, under 0.3 GPa, and another, PET-MAD, annealed them. VASP, in r²SCAN+rVV10 without spin, then relaxed each glass's atoms and volume at 0 K. The melts were cooled under a load, which was chosen to bring six trial glasses near their measured densities. So fast a quench leaves more disorder than a real glass has, and the composition may really crystallise or unmix.", "cell": "Number 3 of 6. One cell's values scatter about the glass's.", "atoms_in_the_cell": {"Ge": 18, "Te": 82}, "structure": {"method": "A learned potential's quench, last relaxed in r²SCAN+rVV10 by our DFT code.", "cubic_cell_side_angstrom": 15.254, "positions_angstrom": {"Ge": [[15.09, 3.47, 15.15], [11.5, 4.35, 6.19], [8.48, 1.01, 10.53], [5.02, 8.38, 2.29], [14.12, 5.76, 9.17], [5.85, 13.53, 9.76], [1.69, 4.03, 9.83], [9.47, 11.97, 14.56], [12.7, 13.96, 5.49], [2.9, 13.54, 12.57], [13.03, 11.18, 0.6], [13.73, 9.99, 7.3], [12.29, 12.32, 12.11], [12.64, 0.21, 10.05], [6.9, 14.56, 13.46], [8.26, 9.04, 4.42], [2.16, 0.43, 0.38], [9.71, 11.84, 6.49]], "Te": [[3.66, 13.63, 8.02], [11.32, 4.58, 12.54], [13.78, 3.69, 5.02], [6.49, 5.97, 14.6], [2.34, 13.44, 4.32], [7.06, 2.65, 12.02], [6.17, 7.89, 12.7], [2.96, 5.74, 11.43], [5.69, 3.24, 8.88], [7.06, 12.69, 0.04], [2.13, 9.63, 11.93], [14.73, 12.92, 3.48], [1.76, 2.16, 13.73], [8.88, 10.34, 8.43], [2.52, 2.21, 6.01], [9.48, 2.65, 6.46], [4.6, 0.27, 1.27], [4.12, 6.02, 3.07], [0.97, 5.34, 7.68], [10.74, 8.18, 4.42], [4.69, 5.98, 9.15], [13.84, 10.48, 13.52], [7.44, 3.16, 2.45], [8.06, 1.47, 14.32], [1.68, 3.11, 3.45], [10.83, 2.15, 10.18], [8.12, 11.66, 4.42], [13.23, 4.84, 2.52], [6.34, 11.4, 8.1], [4.37, 9.58, 0.06], [4.64, 0.25, 12.33], [0.3, 5.53, 13.34], [14.0, 1.51, 8.19], [10.55, 10.45, 1.16], [11.7, 5.95, 8.24], [0.63, 11.44, 7.69], [4.46, 10.03, 4.26], [5.09, 1.53, 5.38], [7.4, 6.78, 10.48], [8.3, 15.03, 4.64], [14.29, 7.93, 10.65], [10.15, 14.43, 6.97], [11.07, 2.35, 1.12], [4.98, 13.97, 5.59], [13.03, 13.79, 0.93], [1.62, 8.59, 5.1], [15.01, 6.96, 2.23], [11.69, 13.19, 9.27], [14.52, 3.81, 10.94], [3.0, 1.88, 9.36], [9.83, 5.55, 4.63], [2.35, 9.29, 7.64], [12.65, 2.18, 14.05], [11.94, 5.99, 14.89], [7.6, 8.36, 1.96], [3.43, 11.83, 2.31], [11.11, 14.0, 14.03], [1.69, 13.23, 14.9], [1.58, 9.7, 14.63], [6.43, 5.6, 4.57], [9.57, 10.7, 12.27], [14.91, 14.58, 6.83], [12.07, 11.14, 5.48], [1.02, 13.63, 10.75], [14.3, 7.76, 6.04], [9.6, 4.69, 0.77], [8.53, 4.21, 8.63], [7.03, 0.46, 8.43], [6.61, 7.93, 6.16], [4.29, 4.2, 14.03], [4.22, 11.43, 11.77], [12.37, 9.51, 9.5], [1.75, 5.82, 0.58], [14.16, 14.78, 12.19], [0.33, 1.09, 2.17], [10.28, 14.31, 2.83], [10.37, 8.42, 13.81], [10.25, 7.08, 11.34], [8.57, 13.83, 11.51], [12.14, 0.84, 3.89], [4.85, 3.05, 1.53], [14.55, 10.28, 2.54]]}}, "density": {"method": "The volume that VASP's r²SCAN+rVV10 gave after the learned potential's quench.", "known_error": "It was about 4% under the measured density in 32 chalcogenide glasses and films.", "g_per_cm3": 5.51}, "thermal_conductivity": {"method": "Calculated by the harmonic theory of Allen and Feldman, in r²SCAN+rVV10 without spin, by our plane-wave PAW DFT code. That relaxed the cell's atoms again at its volume, to 0.003 eV/Å, and found its force constants by perturbation theory, at 300 eV and Γ. They were interpolated to 4×4×4 wavevectors. The long-ranged forces of the Born charges are left out in this cell, where the filled and empty levels at that k-point, which may be a defect's, lie within 0.5 eV, and the levels there are smeared by 0.05 eV. A mode's diffusivity sums its couplings to the others by the heat flux, and we gave that sum's delta function a Gaussian's standard deviation of 0.26 meV, which is four spacings of the lower half of the modes. The modes have Bose–Einstein statistics, and the structure is frozen at every temperature. Anharmonicity, the long free paths of sound waves, any electrons' heat and a film's interfaces are left out.", "known_error": "It usually reads low, and it failed its check on changes. For about 35 chalcogenide glasses and films at room temperature, it gave a median of about 0.75 of the measured value, and 0.6 to 1.15 for eight in ten. Most bulk selenides read about 0.7, as did Ge₂Sb₂Te₅, the best-measured film, while one laboratory's films and two Te-rich glasses mostly read high. It followed the changes among bulk Ge–Ga–Se glasses, but among like tellurides it did worse than assuming none. Other temperatures are unchecked, and many such glasses soften or crystallise below 600 K.", "at_300_k_w_per_m_k": 0.127, "along_x_y_and_z_at_300_k_w_per_m_k": [0.142, 0.121, 0.118], "by_temperature_w_per_m_k": {"100 K": 0.121, "150 K": 0.125, "200 K": 0.126, "250 K": 0.127, "300 K": 0.127, "400 K": 0.128, "500 K": 0.128, "600 K": 0.128}}, "run_times": ["r²SCAN+rVV10 relaxation, perturbation theory and Allen–Feldman sums in our DFT code (100 atoms): 3,157 s on 16 vCPUs (AMD EPYC)."]}